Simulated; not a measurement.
{"formula": "PtSnS", "space_group": "Pca2_1", "property": "infrared spectrum", "method": {"name": "r²SCAN, from the harmonic vibrations at Γ and the Born charges", "program": "dft", "known_error": "In our tests of r²SCAN on 200 measured infrared and Raman lines of 41 crystals, half of the frequencies were within 1.6% and nine in ten within 7%, soft ones worst, but no intensity was compared with a measurement."}, "notes": ["By symmetry, the optical modes are 9A2, seen in Raman spectra alone; and 8A1 + 8B1 + 8B2, seen in both Raman and infrared spectra.", "Only a few kinds of bond are examined in naming a mode's motion, so it may also stretch others.", "The lines are at their harmonic, transverse frequencies. Stability away from Γ wasn't calculated. Intensities are areas, averaged over directions and for a mole of the formula as it's written. A relative one has the largest as 100, and is null where symmetry forbids the line. Brackets give the direction of the field that is absorbed. Only the main shares of the kinetic energy are given.", "The values leave out spin–orbit coupling."], "caution": "Some of these results are doubtful; see the notes after them.", "values": {"infrared_active_lines": 24, "strongest_line_cm-1": 175, "its_intensity_km_per_mol": 128, "total_intensity_km_per_mol": 686, "highest_polar_longitudinal_frequency_cm-1": 330, "lines": [{"frequency_cm-1": 88, "symmetry": "B2 (∥ b)", "relative_intensity": 6, "raman_active": true, "kinetic_energy": "Pt 58%, Sn 39%"}, {"frequency_cm-1": 88, "symmetry": "A1 (∥ c)", "relative_intensity": 13, "raman_active": true, "kinetic_energy": "Pt 58%, Sn 39%"}, {"frequency_cm-1": 91, "symmetry": "A2", "relative_intensity": null, "raman_active": true, "kinetic_energy": "Pt 53%, Sn 42%"}, {"frequency_cm-1": 92, "symmetry": "B1 (∥ a)", "relative_intensity": 7, "raman_active": true, "kinetic_energy": "Pt 57%, Sn 39%"}, {"frequency_cm-1": 95, "symmetry": "A2", "relative_intensity": null, "raman_active": true, "kinetic_energy": "Pt 67%, Sn 31%"}, {"frequency_cm-1": 100, "symmetry": "A2", "relative_intensity": null, "raman_active": true, "kinetic_energy": "Pt 70%, Sn 27%"}, {"frequency_cm-1": 125, "symmetry": "A1 (∥ c)", "relative_intensity": 0, "raman_active": true, "kinetic_energy": "Pt 58%, Sn 41%"}, {"frequency_cm-1": 127, "symmetry": "B2 (∥ b)", "relative_intensity": 0, "raman_active": true, "kinetic_energy": "Pt 80%, Sn 19%"}, {"frequency_cm-1": 128, "symmetry": "B1 (∥ a)", "relative_intensity": 0, "raman_active": true, "kinetic_energy": "Pt 89%"}, {"frequency_cm-1": 150, "symmetry": "A2", "relative_intensity": null, "raman_active": true, "kinetic_energy": "Sn 49%, Pt 48%"}, {"frequency_cm-1": 152, "symmetry": "B2 (∥ b)", "relative_intensity": 16, "raman_active": true, "kinetic_energy": "Sn 53%, Pt 44%"}, {"frequency_cm-1": 153, "symmetry": "A1 (∥ c)", "relative_intensity": 20, "raman_active": true, "kinetic_energy": "Pt 64%, Sn 34%"}, {"frequency_cm-1": 155, "symmetry": "B1 (∥ a)", "relative_intensity": 24, "raman_active": true, "kinetic_energy": "Sn 57%, Pt 40%"}, {"frequency_cm-1": 173, "symmetry": "A1 (∥ c)", "relative_intensity": 94, "raman_active": true, "kinetic_energy": "Sn 72%, Pt 19%"}, {"frequency_cm-1": 175, "symmetry": "B1 (∥ a)", "relative_intensity": 100, "raman_active": true, "kinetic_energy": "Sn 73%, Pt 21%"}, {"frequency_cm-1": 180, "symmetry": "A1 (∥ c)", "relative_intensity": 34, "raman_active": true, "kinetic_energy": "Sn 69%, Pt 25%"}, {"frequency_cm-1": 184, "symmetry": "B2 (∥ b)", "relative_intensity": 2, "raman_active": true, "kinetic_energy": "Sn 75%, Pt 22%"}, {"frequency_cm-1": 187, "symmetry": "A2", "relative_intensity": null, "raman_active": true, "kinetic_energy": "Sn 68%, Pt 27%"}, {"frequency_cm-1": 208, "symmetry": "B2 (∥ b)", "relative_intensity": 85, "raman_active": true, "kinetic_energy": "Sn 69%, Pt 30%"}, {"frequency_cm-1": 209, "symmetry": "B1 (∥ a)", "relative_intensity": 12, "raman_active": true, "kinetic_energy": "Sn 78%, Pt 21%"}, {"frequency_cm-1": 211, "symmetry": "A2", "relative_intensity": null, "raman_active": true, "kinetic_energy": "Sn 73%, Pt 26%"}, {"frequency_cm-1": 248, "symmetry": "A1 (∥ c)", "relative_intensity": 19, "raman_active": true, "kinetic_energy": "S 85%", "motion": "stretches Pt–S"}, {"frequency_cm-1": 262, "symmetry": "A1 (∥ c)", "relative_intensity": 18, "raman_active": true, "kinetic_energy": "S 90%", "motion": "stretches Pt–S"}, {"frequency_cm-1": 262, "symmetry": "B2 (∥ b)", "relative_intensity": 2, "raman_active": true, "kinetic_energy": "S 94%", "motion": "stretches Pt–S"}, {"frequency_cm-1": 262, "symmetry": "B1 (∥ a)", "relative_intensity": 36, "raman_active": true, "kinetic_energy": "S 85%", "motion": "stretches Pt–S"}, {"frequency_cm-1": 271, "symmetry": "A2", "relative_intensity": null, "raman_active": true, "kinetic_energy": "S 94%", "motion": "stretches Pt–S"}, {"frequency_cm-1": 287, "symmetry": "A2", "relative_intensity": null, "raman_active": true, "kinetic_energy": "S 97%", "motion": "stretches Pt–S"}, {"frequency_cm-1": 290, "symmetry": "B1 (∥ a)", "relative_intensity": 1, "raman_active": true, "kinetic_energy": "S 96%", "motion": "stretches Pt–S"}, {"frequency_cm-1": 290, "symmetry": "B2 (∥ b)", "relative_intensity": 27, "raman_active": true, "kinetic_energy": "S 93%", "motion": "stretches Pt–S"}, {"frequency_cm-1": 313, "symmetry": "A1 (∥ c)", "relative_intensity": 4, "raman_active": true, "kinetic_energy": "S 94%", "motion": "stretches Sn–S"}, {"frequency_cm-1": 327, "symmetry": "B2 (∥ b)", "relative_intensity": 12, "raman_active": true, "kinetic_energy": "S 93%", "motion": "stretches Sn–S"}, {"frequency_cm-1": 328, "symmetry": "A2", "relative_intensity": null, "raman_active": true, "kinetic_energy": "S 92%", "motion": "stretches Sn–S"}, {"frequency_cm-1": 330, "symmetry": "B1 (∥ a)", "relative_intensity": 3, "raman_active": true, "kinetic_energy": "S 94%", "motion": "stretches Sn–S"}]}, "structure": {"cell": {"a": 6.165, "b": 6.174, "c": 6.144}, "sites": [["Pt", "4a", 0.0072, 0.2359, 0], ["Sn", "4a", 0.1163, 0.6334, 0.1131], ["S", "4a", 0.1196, 0.1277, 0.3787]], "relaxed_in": "r²SCAN", "starting_structure": "a calculated one from the Open Quantum Materials Database"}, "ground_state": {"method": "r²SCAN", "program": "dft", "energy_above_hull_meV_per_atom": 0, "magnetic_order": "none"}, "notes_on_the_results": {"notes": ["The second strongest line, at 173 cm⁻¹, is 94% as strong as the strongest, so a small error could make them change places.", "The Born charges, as means over directions and each element's atoms, are −2.13 for Pt, 3.72 for Sn and −1.58 for S. A line's dipole needn't follow from the mean Born charges, since their principal values run from −3.07 to −1.36 for Pt and from −2.08 to −0.76 for S.", "The remaining notes are on the crystal's structure and ground state.", "At its size, the gap in r²SCAN is typically 20 to 40% too narrow, by our tests, and can be under half the real one."]}, "run_times": {"this_property": ["r²SCAN DFPT Γ-point phonons, permittivity and Born charges with their ground state (12 atoms, 96 k-points, 8×8×8 k-mesh for the density and further k-points of its own for the field's response): 2.3 min on 16 vCPUs (AMD EPYC)."]}}